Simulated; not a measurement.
{"formula": "BaCeAcN3", "space_group": "P2_1/m", "property": "band gap", "method": {"name": "HSE06, without phonons or spin–orbit coupling, but for the values that name the coupling", "program": "dft", "known_error": "In our three tests on gaps that end in an empty f level, HSE06 without spin–orbit coupling lay 0 to 1.1 eV above the measured optical gap."}, "notes": ["The change that spin–orbit coupling makes to the gap is from HSE06 made self-consistent with it."], "values": {"band_gap_eV": 1.88, "gap_type": "direct", "valence_top_at": "Γ", "conduction_bottom_at": "Γ", "least_direct_gap_eV": 1.88, "band_gap_with_spin_orbit_eV": 1.81, "least_direct_gap_with_spin_orbit_eV": 1.81}, "structure": {"cell": {"a": 6.534, "b": 3.896, "c": 9.639, "beta": 102.26}, "sites": [["Ba", "2e", 0.1479, 0.25, 0.1884], ["Ce", "2e", 0.368, 0.25, 0.8502], ["Ac", "2e", 0.7381, 0.25, 0.4581], ["N", "2e", 0.0687, 0.25, 0.6681], ["N", "2e", 0.5385, 0.25, 0.6653], ["N", "2e", 0.6951, 0.25, 0.0336]], "relaxed_in": "r²SCAN", "starting_structure": "a calculated one from the Alexandria database"}, "ground_state": {"method": "r²SCAN", "program": "dft", "energy_above_hull_meV_per_atom": 21, "band_gap_eV": 1.01, "band_gap_with_spin_orbit_eV": 0.93, "magnetic_order": "none"}, "run_times": {"this_property": ["HSE06 single point with band energies (12 atoms, 72 k-points, bands at 9 k-points): 6.6 min on 32 vCPUs (Intel Xeon).", "HSE06 single point with band energies (12 atoms, 18 k-points, bands at 1 k-point): 30 s on 16 vCPUs (AMD EPYC).", "HSE06+SOC single point with band energies (12 atoms, 18 k-points, bands at 1 k-point): 5.5 min on 32 vCPUs (Intel Xeon).", "Together these used 6.6 vCPU-hours."]}}